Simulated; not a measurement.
{"formula": "K2ScF5", "space_group": "C2/m", "property": "relaxed structure and formation energy", "method": {"name": "r²SCAN", "program": "dft", "known_error": "On oxides and halides in our tests, it missed measured formation enthalpies by 0.07 eV per atom and volumes by 1% on average. Its competing phases and elements may have used any of our builds. Put on one zero, their energies agreed within 0.13 meV per atom in nine of ten, but about one magnetic run in fifty ended in another state."}, "notes": ["A learned potential took the relaxation's first steps, and DFT finished it. No distortion of lower symmetry was looked for, except any that an order of spins or orbitals brings, so the crystal may be unstable against one.", "The hull is built from a list of measured and predicted phases of these elements, in the same method. Most of those were relaxed by a learned potential and then loosely by DFT, which in a few left the potential's cell as it was.", "In our tests the cohesive energies of 22 transition metals missed by 0.4 eV per atom on average, and a compound carries its elements' errors in proportion.", "A label such as K1 counts that element's sites, in the structure's order.", "The formation energy is relative to bcc K, hcp Sc (ferromagnetic in r²SCAN, unlike the real metal; the moments lower that metal by about 40 meV per Sc atom) and F₂ molecules.", "Our list of phases has no other structure of this formula, so none was compared.", "The gap of a halide in r²SCAN is typically 25 to 35% too narrow, by our tests."], "values": {"formation_energy_eV_per_atom": -3.699, "energy_above_hull_meV_per_atom": 0, "cohesive_energy_eV_per_atom": 4.96, "band_gap_eV": 7.45, "gap_is_direct": false, "least_direct_gap_eV": 7.48, "density_g_per_cm3": 2.88, "volume_Å3_per_atom": 15.72, "magnetic_order": "none", "dimensions_of_bonding": 3, "is_polar": false, "nearest_neighbours_Å": {"Sc–F": 1.97, "K–F": 2.59}, "neighbours": {"K1 and K2": "10 F at 2.59 to 3.07 Å [more F from 3.57 Å]", "Sc": "6 F at 1.97 to 2.08 Å [ScF₆ octahedron, angles 84 to 99°]", "F1": "2 Sc at 2.08 Å (180° apart) and 4 K (2 at 3.02 and 2 at 3.07 Å)", "F2, F3 and F4": "1 Sc at 1.97 to 2.01 Å and 4 K at 2.59 to 2.99 Å"}, "shortest_distances_of_other_pairs_Å": {"K–K": 3.46, "K–Sc": 3.59}, "lowest_mixture_of_other_formulas": [{"formula": "K5Sc3F14", "space_group": "P4/mnc", "share_of_atoms": 0.688, "formation_energy_eV_per_atom": -3.75, "structure_is_from": "the Materials Project"}, {"formula": "K3ScF6", "space_group": "P2_1/c", "share_of_atoms": 0.312, "formation_energy_eV_per_atom": -3.566, "structure_is_by_analogy": true}], "energy_above_that_mixture_meV_per_atom": -6}, "structure": {"cell": {"a": 13.201, "b": 5.881, "c": 7.407, "beta": 119}, "sites": [["K", "4i", 0.0246, 0, 0.7516], ["K", "4i", 0.334, 0, 0.7332], ["Sc", "4i", 0.3146, 0, 0.2274], ["F", "4e", 0.25, 0.25, 0], ["F", "4i", 0.1523, 0, 0.186], ["F", "4i", 0.4477, 0, 0.1712], ["F", "8j", 0.1351, 0.2535, 0.5674]], "relaxed_in": "r²SCAN", "before_relaxation": {"source": "a guess, made by putting other elements into another crystal's structure, and relaxing or resizing it with learned potentials", "space_group": "C2/m", "cell": {"a": 13.156, "b": 5.868, "c": 7.416, "beta": 118.74}, "sites": [["K", "4i", 0.0263, 0, 0.7525], ["K", "4i", 0.3331, 0, 0.7318], ["Sc", "4i", 0.3146, 0, 0.2275], ["F", "4e", 0.25, 0.25, 0], ["F", "4i", 0.1526, 0, 0.1893], ["F", "4i", 0.4485, 0, 0.1723], ["F", "8j", 0.1346, 0.2537, 0.5674]]}}, "notes_on_the_results": {"notes": ["Through its 6 F, Sc shares corners with 2 Sc (Sc–F–Sc 180°). That count leaves out K.", "The relaxed crystal is itself among the listed phases, one built by analogy with a form of K₂FeF₅.", "No moments survive from a start with parallel spins.", "The band gap is indirect, from the zone-boundary point k = (0, 0, 0.5) to Γ. The least direct gap lies at the zone-boundary point k = (1, 0, −0.5). Here k is in the reciprocal axes of the conventional cell."]}, "run_times": {"relaxation_and_ground_state": ["The learned potential PET-MAD, first guess at the structure, which DFT may not use (16 atoms): 10 s on 4 vCPUs (AMD EPYC).", "r²SCAN single point (16 atoms, 36 k-points, spin-polarised): 19 s on 4 vCPUs (Intel Xeon).", "r²SCAN single point (16 atoms, 180 k-points): 7 s on 16 vCPUs (AMD EPYC).", "r²SCAN relaxation (16 atoms, 36 k-points, 5 steps): 8 s on 16 vCPUs (Intel Xeon).", "r²SCAN single point with band energies, 2 runs (16 atoms, 36 k-points): 9 s (bands at 64 k-points) and 11 s (bands at 91 k-points) on 16 vCPUs (Intel Xeon).", "Together these used 11 vCPU-minutes."]}}